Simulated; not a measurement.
{"formula": "CeCdTl", "space_group": "P6_3/mmc", "property": "electric field gradients and quadrupole couplings", "method": {"name": "r²SCAN", "program": "dft", "known_error": "In our tests on 74 crystals, none a known magnet or with a U, 83 quadrupole couplings lay typically 10% from the measured ones, but small ones can be far off, and in four salts with nearly degenerate d orbitals Fe's Mössbauer splittings were mostly 1.6 to 3 times too large."}, "notes": ["The gradients are for atoms at rest. Vzz is the tensor's principal value of largest size.", "Spin–orbit coupling is left out, which can move the gradients at and beside Ce and Tl. In our tests it moved some heavy elements' by next to nothing, and Bi's in Bi₂Se₃ by over half.", "We haven't compared a gradient at Tl with measurement, so the known error doesn't cover it.", "The gradients are those of the magnetic state, whose order, uneven filling of the orbitals or slight distortion can give a site a gradient or an asymmetry that the structure's symmetry forbids. Where it makes a site's atoms differ, the largest is given.", "The remaining notes are on the crystal's structure and ground state.", "r²SCAN leaves the 4f electron of trivalent Ce at the Fermi level, which can make an insulator a metal. A partly filled 4f shell has several states in r²SCAN, and a calculation can end in one that is up to 0.1 eV per atom above the lowest.", "r²SCAN can give a metal moments that are too large, or that the real one lacks, and can choose the wrong order."], "caution": "Some of these results are doubtful; see the notes after them.", "values": {"sites": {"Ce": {"Vzz_1e21_V_per_m2": null}, "Cd": {"Vzz_1e21_V_per_m2": 8.96, "asymmetry": 0.02, "Vzz_axis": "along c"}, "Tl": {"Vzz_1e21_V_per_m2": 12.6, "asymmetry": 0.0}}}, "structure": {"cell": {"a": 5.023, "c": 7.497}, "sites": [["Ce", "2a", 0, 0, 0], ["Cd", "2c", "1/3", "2/3", 0.25], ["Tl", "2d", "1/3", "2/3", 0.75]], "relaxed_in": "r²SCAN", "starting_structure": "a calculated one from the Materials Project"}, "ground_state": {"method": "r²SCAN", "program": "dft", "energy_above_hull_meV_per_atom": 45, "magnetic_order": "antiferromagnetic"}, "notes_on_the_results": {"notes": ["In 10²¹ V/m², Vzz comes out as −3.23 (asymmetry 0.03) at Ce. That isn't given as a value, since the f shell may be partly filled, and this calculation can't be relied on for which of its orbitals are filled.", "At Tl, a coarser mesh of k-points may change the gradient by up to a quarter, or by 0.04 × 10²¹ V/m² where it is small.", "The remaining notes are on the crystal's structure and ground state.", "The crystal lies 45 meV per atom above another structure of this formula, one from OQMD in space group P6_3mc."]}, "run_times": {"this_property": ["r²SCAN single point with electric field gradients, 2 runs (12 atoms, spin-polarised): 61 s (280 k-points) and 1.9 min (540 k-points) on 16 vCPUs (AMD EPYC)."]}}